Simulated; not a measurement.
{"formula": "Rb4NpPu3O12", "space_group": "Immm", "property": "magnetic ground state among collinear orders", "method": {"name": "r²SCAN", "program": "dft", "known_error": "On compounds of Ce, Yb and the actinides in our tests, it told rightly whether a magnet has a net moment or is an antiferromagnet in 29 of 41, and gave moments to 30 of 43 that have no magnetic order."}, "notes": ["The moments are spins alone, and a site's is that within a sphere whose radius is about 0.4 of its atom's shortest bond.", "A label such as Pu2 counts that element's sites, in the structure's order.", "The values with spin–orbit coupling rest on a further run, with no atom moved and the spins started along c. All the others leave it out. A small change in an actinide's spin doesn't show that the coupling matters little.", "A partly filled 5f shell has several states in r²SCAN, and a calculation can end in one that is up to 0.1 eV per atom above the lowest, with another gap and another ranking of the magnetic orders. An order of the 5f electrons can distort a crystal far more here than it really does: in our tests it strained a cubic one by 3.5%.", "The moments on neptunium and plutonium are the spins alone, without the orbital moment, which opposes the spin and is usually as large or larger. The real moments on neptunium and plutonium, and their order, may be quite different, or they may vanish.", "r²SCAN puts the filled 5f levels of neptunium and plutonium too high and the empty ones too low, so the real gap may be much wider than r²SCAN's, as it was by 1.5 to 2 eV in our tests of three dioxides.", "With spin–orbit coupling a gap in r²SCAN is usually too narrow, so it needn't be nearer the real one than the gap without."], "caution": "Some of these results are doubtful; see the notes after them.", "structure": {"cell": {"a": 8.632, "b": 8.663, "c": 8.663}, "sites": [["Rb", "8k", 0.25, 0.25, 0.25], ["Np", "2a", 0, 0, 0], ["Pu", "2b", 0, 0.5, 0.5], ["Pu", "2c", 0.5, 0.5, 0], ["Pu", "2d", 0.5, 0, 0.5], ["O", "4e", 0.2522, 0, 0], ["O", "4f", 0.2442, 0.5, 0], ["O", "4g", 0, 0.238, 0], ["O", "4h", 0, 0.2262, 0.5], ["O", "4i", 0, 0, 0.2315], ["O", "4j", 0.5, 0, 0.2308]], "relaxed_in": "r²SCAN", "starting_structure": "a calculated one from the Alexandria database"}, "values": {"magnetic_order": "antiferromagnetic", "kind_of_order_is_decided_in_this_method": true, "net_moment_μB_per_formula_unit": 0.0, "site_moments_μB": {"Np": [1.02, -1.02], "Pu2": [2.74, -2.74], "Pu3": [3.38, -3.38], "Pu1": [2.84, -2.84], "O6": [0.14, -0.14], "O4": [0.13, -0.13], "O2": [0.11, -0.11], "O5": [0.04, -0.04], "O3": [0.06, -0.06], "O1": [0.03, -0.03]}, "with_spin_orbit": {"sizes_of_spin_moments_μB": {"Np": 0.94, "Pu": {"from": 2.55, "to": 3.18}}}, "without_it_on_the_same_k_points": {"sizes_of_spin_moments_μB": {"Np": 1.02, "Pu": {"from": 2.74, "to": 3.38}}}, "list_of_orders_from_another_structure_or_filling": [{"order": "spins opposed in all of the Np–Pu1 pairs at 4.30 Å, all of the Pu2–Pu3 pairs at 4.30 Å, all of the Np–Pu3 pairs at 4.31 Å, all of the Pu1–Pu2 pairs at 4.31 Å and all of the Np–Pu2 pairs at 4.32 Å", "energy_meV_per_magnetic_atom": -14.9}, {"order": "the ground state's order (spins opposed in all of the Np–Pu1 pairs at 4.30 Å, none of the Pu2–Pu3 pairs at 4.30 Å, none of the Np–Pu3 pairs at 4.31 Å, all of the Pu1–Pu2 pairs at 4.31 Å and all of the Np–Pu2 pairs at 4.32 Å)", "energy_meV_per_magnetic_atom": -6.7}, {"order": "Np opposed to Pu (spins opposed in all of the Np–Pu1 pairs at 4.30 Å, none of the Pu2–Pu3 pairs at 4.30 Å, all of the Np–Pu3 pairs at 4.31 Å, none of the Pu1–Pu2 pairs at 4.31 Å and all of the Np–Pu2 pairs at 4.32 Å)", "energy_meV_per_magnetic_atom": -3.9}, {"order": "parallel spins", "energy_meV_per_magnetic_atom": 0}]}, "ground_state": {"method": "r²SCAN", "program": "dft", "energy_above_hull_meV_per_atom": 49}, "notes_on_the_results": {"notes": ["By their coarse meshes of k-points, the list's energies can be several meV off.", "The runs in the list of orders had another structure, spin state or filling of the orbitals than the ground state, so their energies don't measure the coupling of its spins.", "The crystal's relaxation began in space group Im-3m with 20 atoms in the primitive cell, and didn't keep that symmetry.", "Spins are opposed in all of the Np–Pu1 pairs at 4.32 Å and in none of the Pu2–Pu3 pairs at 4.32 Å. The pairs that O bridges at over 140° are Np–O–Pu at 4.32 Å (180°) and 4.33 Å (180°), 2/3 opposed; and Pu–O–Pu at 4.32 Å (180°) and 4.33 Å (180°), 1/3 opposed.", "This is the lowest state found from 32 collinear starts. The list's distances and energies, per Np or Pu atom, are from rougher runs with fewer k-points, on one structure from earlier in the search, far from the final one. With the two compared states relaxed and with the full k-points, this state lies 1.4 meV per Np or Pu atom below parallel spins. The order that is lowest in the list was relaxed too, and ended clearly higher. The list leaves out further states, from −3.4 up.", "The starting structure's symmetry leaves electrons in a partly filled degenerate level, so strains that split it were tried too, and led to this state.", "Parallel spins gain 127 meV per Np or Pu atom on leaving the crystal's symmetry, under which the electrons share a degenerate level's orbitals equally. That comes from filling some of those orbitals rather than others, together with the distortion, and mostly from the filling if the atoms hardly move. The comparison of the orders allows for it.", "Spin–orbit coupling, which the search of orders leaves out, splits an f shell's levels by itself, so the real crystal may gain nothing by distorting.", "The ground state's band edges weren't searched for again with spin–orbit coupling, so its gap with that may be too wide."]}}